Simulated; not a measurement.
{"series": "On α-AlF₃(11-20), a reagent hands one Cl to one Al atom, and leaves with one of the surface's halogen atoms", "what_changes": "the reagent", "about": "These values are gathered from the members' own records, and the series may have further members that aren't given here. A pair of members is compared in the methods that have both. The methods disagree on it if two put it in opposite orders, each by more than any stated margin, and it's otherwise too close to tell if one is within that margin. Signs are counted likewise. A percentage is null where the mean size is within the margin. Agreement between methods doesn't show that they're right.", "quantities": [{"quantity": "the barrier from the lowest earlier minimum on the surface to the saddle, in eV", "methods_and_checks": ["A model of a step in thermal atomic layer etching. Materials and reagents are varied systematically, so this pair needn't be a known or workable etch. A star marks what is bound to the surface. Each gas is the one written molecule, though some would condense or form dimers, as those of Al and Ga do strongly. Plane-wave PAW DFT on slabs in the DFT code, with no zero-point terms. A learned potential proposed the structures, r²SCAN+rVV10 converged them, and any other method is a single point on those. This sort missed our check against the temperatures at which chlorosilanes begin to exchange Cl for F on fluoride powders, which tests only an order. Over 14 cases, the path's highest point over the free reagent in r²SCAN+rVV10 put 16 of 22 like pairs (73%) in the measured order, where the mark was 75% and chance gives 50%. No other reagent or sort of surface was tested. Si(CH₃)₄, which doesn't react, lay above SiCl₄ on 5 of the 5 fluorides that have both values, where the mark was 5 of 6. No single step's measured barrier was found. RPBE has no dispersion term, so can put a state that dispersion binds, as it does a large adsorbed molecule, far too high. The methods' agreement is therefore also counted without it. A search with twice the effort and another seed led DFT to a highest saddle or a product over 0.1 eV lower in 8 of 28 repeated cases (by up to 1.19 eV), and to another sort of outcome in 3. On bare oxides alone, it found a lower one in 4 of 7. "], "members": [{"member": "AlCl(CH₃)₂", "note": "F* + AlCl(CH₃)₂ → Cl* + AlF(CH₃)₂. Al goes to a terminal F of the same Al atom. The Al–F bond is already made at the path's start, and its forming may have a barrier. In r²SCAN+rVV10 this path's own products lie 1.9 eV above the saddle. No path was converged up to one of its minima, so a higher saddle may lie there. Its own record lists a doubt. In the adsorbed complex the gas's Cl is on a neighbouring Al. In r²SCAN+rVV10 0.43 eV of the barrier, or 77%, is its rearrangement from there to the path's start.", "r²SCAN+rVV10": 0.56, "HSE06-D3(BJ)": 0.52, "rev-vdW-DF2": 0.48, "RPBE": 0.41, "ωB97M-V": 0.49}, {"member": "BCl₃", "note": "F* + BCl₃ → Cl* + BFCl₂. B goes to a terminal F of the same Al atom. The B–F bond forms before the path's start. Any barrier on the way into that adduct is unknown. In r²SCAN+rVV10 this path's own products lie 0.7 eV above the saddle.", "r²SCAN+rVV10": 0.32, "HSE06-D3(BJ)": 0.34, "rev-vdW-DF2": 0.33, "RPBE": 0.32, "ωB97M-V": 0.33}, {"member": "HCl", "note": "F* + HCl → Cl* + HF. H goes to a terminal F of the same Al atom. In r²SCAN+rVV10 this path's own products lie 0.7 eV above the saddle.", "r²SCAN+rVV10": 0.46, "HSE06-D3(BJ)": 0.48, "rev-vdW-DF2": 0.45, "RPBE": 0.47, "ωB97M-V": 0.52}, {"member": "SiCl₂(CH₃)₂", "note": "F* + SiCl₂(CH₃)₂ → Cl* + SiFCl(CH₃)₂. Si goes to a terminal F of the same Al atom. In r²SCAN+rVV10 this path's own products lie 0.5 eV above the saddle.", "r²SCAN+rVV10": 0.53, "HSE06-D3(BJ)": 0.54, "rev-vdW-DF2": 0.53, "RPBE": 0.66, "ωB97M-V": 0.54}, {"member": "SiCl₄", "note": "F* + SiCl₄ → Cl* + SiFCl₃. Si goes to a terminal F of the same Al atom. In r²SCAN+rVV10 this path's own products lie 0.2 eV above the saddle.", "r²SCAN+rVV10": 0.31, "HSE06-D3(BJ)": 0.35, "rev-vdW-DF2": 0.39, "RPBE": 0.68, "ωB97M-V": 0.33}, {"member": "SiHCl(CH₃)₂", "note": "F* + SiHCl(CH₃)₂ → Cl* + SiHF(CH₃)₂. Si goes to a terminal F of the same Al atom. In r²SCAN+rVV10 this path's own products lie 0.4 eV above the saddle.", "r²SCAN+rVV10": 0.55, "HSE06-D3(BJ)": 0.56, "rev-vdW-DF2": 0.54, "RPBE": 0.65, "ωB97M-V": 0.54}, {"member": "TiCl₄", "note": "F* + TiCl₄ → Cl* + TiFCl₃. Ti goes to a terminal F of the same Al atom. The Ti–F bond is already made at the path's start, and its forming may have a barrier. In r²SCAN+rVV10 this path's own products lie 1.5 eV above the saddle. Its own record lists a doubt. Its saddle is very loose, or another motion's.", "r²SCAN+rVV10": 0.15, "HSE06-D3(BJ)": 0.13, "rev-vdW-DF2": 0.15, "RPBE": 0.12, "ωB97M-V": 0.12}], "agreement": {"margin": 0.03, "all methods but RPBE": {"on_each_member's_sign": {"agree": 7, "disagree": 0}, "on_each_pair's_order": {"agree": 14, "disagree": 0, "too_close_to_tell": 7}}, "all methods": {"on_each_member's_sign": {"agree": 7, "disagree": 0}, "on_each_pair's_order": {"agree": 10, "disagree": 3, "too_close_to_tell": 8}}, "HSE06-D3(BJ) against r²SCAN+rVV10": {"on_each_member's_sign": {"agree": 7, "disagree": 0}, "on_each_pair's_order": {"agree": 17, "disagree": 0, "too_close_to_tell": 4}, "mean_difference": 0.00571, "mean_absolute_difference_as_percent_of_the_mean_size": 5.6, "mean_absolute_difference_in_changes_between_members_as_percent_of_their_mean_size": 17.2}, "rev-vdW-DF2 against r²SCAN+rVV10": {"on_each_member's_sign": {"agree": 7, "disagree": 0}, "on_each_pair's_order": {"agree": 16, "disagree": 0, "too_close_to_tell": 5}, "mean_difference": -0.00143, "mean_absolute_difference_as_percent_of_the_mean_size": 6.6, "mean_absolute_difference_in_changes_between_members_as_percent_of_their_mean_size": 27.6}, "ωB97M-V against r²SCAN+rVV10": {"on_each_member's_sign": {"agree": 7, "disagree": 0}, "on_each_pair's_order": {"agree": 14, "disagree": 0, "too_close_to_tell": 7}, "mean_difference": -0.00143, "mean_absolute_difference_as_percent_of_the_mean_size": 7.3, "mean_absolute_difference_in_changes_between_members_as_percent_of_their_mean_size": 26.6}, "RPBE against r²SCAN+rVV10": {"on_each_member's_sign": {"agree": 7, "disagree": 0}, "on_each_pair's_order": {"agree": 12, "disagree": 3, "too_close_to_tell": 6}, "mean_difference": 0.0614, "mean_absolute_difference_as_percent_of_the_mean_size": 27.4, "mean_absolute_difference_in_changes_between_members_as_percent_of_their_mean_size": 103.1}}}, {"quantity": "the largest rise on the whole way from the reactants to the products, any desorption included, in eV", "methods_and_checks": ["A model of a step in thermal atomic layer etching. Materials and reagents are varied systematically, so this pair needn't be a known or workable etch. A star marks what is bound to the surface. Each gas is the one written molecule, though some would condense or form dimers, as those of Al and Ga do strongly. Plane-wave PAW DFT on slabs in the DFT code, with no zero-point terms. A learned potential proposed the structures, r²SCAN+rVV10 converged them, and any other method is a single point on those. This sort missed our check against the temperatures at which chlorosilanes begin to exchange Cl for F on fluoride powders, which tests only an order. Over 14 cases, the path's highest point over the free reagent in r²SCAN+rVV10 put 16 of 22 like pairs (73%) in the measured order, where the mark was 75% and chance gives 50%. No other reagent or sort of surface was tested. Si(CH₃)₄, which doesn't react, lay above SiCl₄ on 5 of the 5 fluorides that have both values, where the mark was 5 of 6. No single step's measured barrier was found. RPBE has no dispersion term, so can put a state that dispersion binds, as it does a large adsorbed molecule, far too high. The methods' agreement is therefore also counted without it. A search with twice the effort and another seed led DFT to a highest saddle or a product over 0.1 eV lower in 8 of 28 repeated cases (by up to 1.19 eV), and to another sort of outcome in 3. On bare oxides alone, it found a lower one in 4 of 7. "], "members": [{"member": "AlCl(CH₃)₂", "note": "F* + AlCl(CH₃)₂ → Cl* + AlF(CH₃)₂. Al goes to a terminal F of the same Al atom. The Al–F bond is already made at the path's start, and its forming may have a barrier. In r²SCAN+rVV10 this path's own products lie 1.9 eV above the saddle. No path was converged up to one of its minima, so a higher saddle may lie there. In r²SCAN+rVV10 it is the leaving molecule's desorption (with any later settling of the surface), after the exchange, from the most strongly bound state that a separate search found, into which no path was calculated. Along the path alone it's 2.45 eV. Its own record lists a doubt.", "r²SCAN+rVV10": 2.56, "HSE06-D3(BJ)": 2.34, "rev-vdW-DF2": 2.1, "RPBE": 1.1, "ωB97M-V": 2.46}, {"member": "BCl₃", "note": "F* + BCl₃ → Cl* + BFCl₂. B goes to a terminal F of the same Al atom. The B–F bond forms before the path's start. Any barrier on the way into that adduct is unknown. In r²SCAN+rVV10 this path's own products lie 0.7 eV above the saddle. ", "HSE06-D3(BJ)": 0.85, "rev-vdW-DF2": 0.76, "RPBE": 0.32, "ωB97M-V": 0.92}, {"member": "HCl", "note": "F* + HCl → Cl* + HF. H goes to a terminal F of the same Al atom. In r²SCAN+rVV10 this path's own products lie 0.7 eV above the saddle.", "r²SCAN+rVV10": 1.31, "HSE06-D3(BJ)": 1.12, "rev-vdW-DF2": 1.11, "RPBE": 0.66, "ωB97M-V": 1.19}, {"member": "SiCl₂(CH₃)₂", "note": "F* + SiCl₂(CH₃)₂ → Cl* + SiFCl(CH₃)₂. Si goes to a terminal F of the same Al atom. In r²SCAN+rVV10 this path's own products lie 0.5 eV above the saddle. In r²SCAN+rVV10 it is the leaving molecule's desorption (with any later settling of the surface), after the exchange, from the most strongly bound state that a separate search found, into which no path was calculated. Along the path alone it's 0.98 eV.", "r²SCAN+rVV10": 1.35, "HSE06-D3(BJ)": 1.27, "rev-vdW-DF2": 1.14, "RPBE": 0.71, "ωB97M-V": 1.33}, {"member": "SiCl₄", "note": "F* + SiCl₄ → Cl* + SiFCl₃. Si goes to a terminal F of the same Al atom. In r²SCAN+rVV10 this path's own products lie 0.2 eV above the saddle. In r²SCAN+rVV10 it is the leaving molecule's desorption (with any later settling of the surface), after the exchange, from the most strongly bound state that a separate search found, into which no path was calculated. Along the path alone it's 0.60 eV.", "r²SCAN+rVV10": 0.97, "HSE06-D3(BJ)": 0.89, "rev-vdW-DF2": 0.75, "RPBE": 1.07, "ωB97M-V": 0.94}, {"member": "SiHCl(CH₃)₂", "note": "F* + SiHCl(CH₃)₂ → Cl* + SiHF(CH₃)₂. Si goes to a terminal F of the same Al atom. In r²SCAN+rVV10 this path's own products lie 0.4 eV above the saddle. In r²SCAN+rVV10 it is the leaving molecule's desorption (with any later settling of the surface), after the exchange, from the most strongly bound state that a separate search found, into which no path was calculated. Along the path alone it's 1.02 eV.", "r²SCAN+rVV10": 1.45, "HSE06-D3(BJ)": 1.36, "rev-vdW-DF2": 1.24, "RPBE": 0.65, "ωB97M-V": 1.42}, {"member": "TiCl₄", "note": "F* + TiCl₄ → Cl* + TiFCl₃. Ti goes to a terminal F of the same Al atom. The Ti–F bond is already made at the path's start, and its forming may have a barrier. In r²SCAN+rVV10 this path's own products lie 1.5 eV above the saddle. Its own record lists a doubt.", "r²SCAN+rVV10": 1.9, "HSE06-D3(BJ)": 1.67, "rev-vdW-DF2": 1.42, "RPBE": 0.36, "ωB97M-V": 1.82}]}, {"quantity": "the saddle's energy from the gas, in eV", "methods_and_checks": ["A model of a step in thermal atomic layer etching. Materials and reagents are varied systematically, so this pair needn't be a known or workable etch. A star marks what is bound to the surface. Each gas is the one written molecule, though some would condense or form dimers, as those of Al and Ga do strongly. Plane-wave PAW DFT on slabs in the DFT code, with no zero-point terms. A learned potential proposed the structures, r²SCAN+rVV10 converged them, and any other method is a single point on those. This sort missed our check against the temperatures at which chlorosilanes begin to exchange Cl for F on fluoride powders, which tests only an order. Over 14 cases, the path's highest point over the free reagent in r²SCAN+rVV10 put 16 of 22 like pairs (73%) in the measured order, where the mark was 75% and chance gives 50%. No other reagent or sort of surface was tested. Si(CH₃)₄, which doesn't react, lay above SiCl₄ on 5 of the 5 fluorides that have both values, where the mark was 5 of 6. No single step's measured barrier was found. RPBE has no dispersion term, so can put a state that dispersion binds, as it does a large adsorbed molecule, far too high. The methods' agreement is therefore also counted without it. A search with twice the effort and another seed led DFT to a highest saddle or a product over 0.1 eV lower in 8 of 28 repeated cases (by up to 1.19 eV), and to another sort of outcome in 3. On bare oxides alone, it found a lower one in 4 of 7. "], "members": [{"member": "AlCl(CH₃)₂", "note": "F* + AlCl(CH₃)₂ → Cl* + AlF(CH₃)₂. Al goes to a terminal F of the same Al atom. The Al–F bond is already made at the path's start, and its forming may have a barrier. In r²SCAN+rVV10 this path's own products lie 1.9 eV above the saddle. No path was converged up to one of its minima, so a higher saddle may lie there. Its own record lists a doubt.", "r²SCAN+rVV10": -1.84, "HSE06-D3(BJ)": -1.74, "rev-vdW-DF2": -1.52, "RPBE": -0.53, "ωB97M-V": -1.8}, {"member": "BCl₃", "note": "F* + BCl₃ → Cl* + BFCl₂. B goes to a terminal F of the same Al atom. The B–F bond forms before the path's start. Any barrier on the way into that adduct is unknown. In r²SCAN+rVV10 this path's own products lie 0.7 eV above the saddle.", "HSE06-D3(BJ)": -0.86, "rev-vdW-DF2": -0.71, "RPBE": 0.25, "ωB97M-V": -0.96}, {"member": "HCl", "note": "F* + HCl → Cl* + HF. H goes to a terminal F of the same Al atom. In r²SCAN+rVV10 this path's own products lie 0.7 eV above the saddle.", "r²SCAN+rVV10": -0.39, "HSE06-D3(BJ)": -0.28, "rev-vdW-DF2": -0.25, "RPBE": 0.22, "ωB97M-V": -0.22}, {"member": "SiCl₂(CH₃)₂", "note": "F* + SiCl₂(CH₃)₂ → Cl* + SiFCl(CH₃)₂. Si goes to a terminal F of the same Al atom. In r²SCAN+rVV10 this path's own products lie 0.5 eV above the saddle.", "r²SCAN+rVV10": -0.65, "HSE06-D3(BJ)": -0.55, "rev-vdW-DF2": -0.41, "RPBE": 0.71, "ωB97M-V": -0.61}, {"member": "SiCl₄", "note": "F* + SiCl₄ → Cl* + SiFCl₃. Si goes to a terminal F of the same Al atom. In r²SCAN+rVV10 this path's own products lie 0.2 eV above the saddle.", "r²SCAN+rVV10": -0.48, "HSE06-D3(BJ)": -0.34, "rev-vdW-DF2": -0.18, "RPBE": 1.07, "ωB97M-V": -0.43}, {"member": "SiHCl(CH₃)₂", "note": "F* + SiHCl(CH₃)₂ → Cl* + SiHF(CH₃)₂. Si goes to a terminal F of the same Al atom. In r²SCAN+rVV10 this path's own products lie 0.4 eV above the saddle.", "r²SCAN+rVV10": -0.51, "HSE06-D3(BJ)": -0.45, "rev-vdW-DF2": -0.35, "RPBE": 0.5, "ωB97M-V": -0.49}, {"member": "TiCl₄", "note": "F* + TiCl₄ → Cl* + TiFCl₃. Ti goes to a terminal F of the same Al atom. The Ti–F bond is already made at the path's start, and its forming may have a barrier. In r²SCAN+rVV10 this path's own products lie 1.5 eV above the saddle. Its own record lists a doubt. Its saddle is very loose, or another motion's.", "r²SCAN+rVV10": -1.43, "HSE06-D3(BJ)": -1.36, "rev-vdW-DF2": -1.09, "RPBE": -0.12, "ωB97M-V": -1.42}]}, {"quantity": "the adsorption energy, in eV", "methods_and_checks": ["A model of a step in thermal atomic layer etching. Materials and reagents are varied systematically, so this pair needn't be a known or workable etch. A star marks what is bound to the surface. Each gas is the one written molecule, though some would condense or form dimers, as those of Al and Ga do strongly. Plane-wave PAW DFT on slabs in the DFT code, with no zero-point terms. A learned potential proposed the structures, r²SCAN+rVV10 converged them, and any other method is a single point on those. This sort missed our check against the temperatures at which chlorosilanes begin to exchange Cl for F on fluoride powders, which tests only an order. Over 14 cases, the path's highest point over the free reagent in r²SCAN+rVV10 put 16 of 22 like pairs (73%) in the measured order, where the mark was 75% and chance gives 50%. No other reagent or sort of surface was tested. Si(CH₃)₄, which doesn't react, lay above SiCl₄ on 5 of the 5 fluorides that have both values, where the mark was 5 of 6. No single step's measured barrier was found. RPBE has no dispersion term, so can put a state that dispersion binds, as it does a large adsorbed molecule, far too high. The methods' agreement is therefore also counted without it. A search with twice the effort and another seed led DFT to a highest saddle or a product over 0.1 eV lower in 8 of 28 repeated cases (by up to 1.19 eV), and to another sort of outcome in 3. On bare oxides alone, it found a lower one in 4 of 7. "], "members": [{"member": "AlCl(CH₃)₂", "note": "F* + AlCl(CH₃)₂ → Cl* + AlF(CH₃)₂. The gas is bound as an adduct, by its Al to the surface's F. Its own record lists a doubt.", "r²SCAN+rVV10": -2.4, "HSE06-D3(BJ)": -2.26, "rev-vdW-DF2": -2.0, "RPBE": -0.94, "ωB97M-V": -2.29}, {"member": "BCl₃", "note": "F* + BCl₃ → Cl* + BFCl₂. The gas is bound as an adduct, by its B to the surface's F.", "r²SCAN+rVV10": -1.31, "HSE06-D3(BJ)": -1.2, "rev-vdW-DF2": -1.04, "RPBE": -0.06, "ωB97M-V": -1.29}, {"member": "HCl", "note": "F* + HCl → Cl* + HF.", "r²SCAN+rVV10": -0.85, "HSE06-D3(BJ)": -0.76, "rev-vdW-DF2": -0.71, "RPBE": -0.25, "ωB97M-V": -0.73}, {"member": "SiCl₂(CH₃)₂", "note": "F* + SiCl₂(CH₃)₂ → Cl* + SiFCl(CH₃)₂.", "r²SCAN+rVV10": -1.18, "HSE06-D3(BJ)": -1.09, "rev-vdW-DF2": -0.94, "RPBE": 0.06, "ωB97M-V": -1.15}, {"member": "SiCl₄", "note": "F* + SiCl₄ → Cl* + SiFCl₃.", "r²SCAN+rVV10": -0.78, "HSE06-D3(BJ)": -0.69, "rev-vdW-DF2": -0.56, "RPBE": 0.39, "ωB97M-V": -0.76}, {"member": "SiHCl(CH₃)₂", "note": "F* + SiHCl(CH₃)₂ → Cl* + SiHF(CH₃)₂.", "r²SCAN+rVV10": -1.05, "HSE06-D3(BJ)": -1.02, "rev-vdW-DF2": -0.89, "RPBE": -0.14, "ωB97M-V": -1.03}, {"member": "TiCl₄", "note": "F* + TiCl₄ → Cl* + TiFCl₃. The gas is bound as an adduct, by its Ti to the surface's F. A ligand has all but passed to the surface. Its own record lists a doubt.", "r²SCAN+rVV10": -1.59, "HSE06-D3(BJ)": -1.49, "rev-vdW-DF2": -1.24, "RPBE": -0.24, "ωB97M-V": -1.54}], "agreement": {"margin": 0.03, "all methods but RPBE": {"on_each_member's_sign": {"agree": 7, "disagree": 0}, "on_each_pair's_order": {"agree": 20, "disagree": 0, "too_close_to_tell": 1}}, "all methods": {"on_each_member's_sign": {"agree": 5, "disagree": 2}, "on_each_pair's_order": {"agree": 14, "disagree": 5, "too_close_to_tell": 2}}, "HSE06-D3(BJ) against r²SCAN+rVV10": {"on_each_member's_sign": {"agree": 7, "disagree": 0}, "on_each_pair's_order": {"agree": 21, "disagree": 0}, "mean_difference": 0.0929, "mean_absolute_difference_as_percent_of_the_mean_size": 7.1, "mean_absolute_difference_in_changes_between_members_as_percent_of_their_mean_size": 5.8}, "rev-vdW-DF2 against r²SCAN+rVV10": {"on_each_member's_sign": {"agree": 7, "disagree": 0}, "on_each_pair's_order": {"agree": 21, "disagree": 0}, "mean_difference": 0.254, "mean_absolute_difference_as_percent_of_the_mean_size": 19.4, "mean_absolute_difference_in_changes_between_members_as_percent_of_their_mean_size": 18.3}, "ωB97M-V against r²SCAN+rVV10": {"on_each_member's_sign": {"agree": 7, "disagree": 0}, "on_each_pair's_order": {"agree": 20, "disagree": 0, "too_close_to_tell": 1}, "mean_difference": 0.0529, "mean_absolute_difference_as_percent_of_the_mean_size": 4.0, "mean_absolute_difference_in_changes_between_members_as_percent_of_their_mean_size": 7.7}, "RPBE against r²SCAN+rVV10": {"on_each_member's_sign": {"agree": 5, "disagree": 2}, "on_each_pair's_order": {"agree": 15, "disagree": 5, "too_close_to_tell": 1}, "mean_difference": 1.14, "mean_absolute_difference_as_percent_of_the_mean_size": 87.1, "mean_absolute_difference_in_changes_between_members_as_percent_of_their_mean_size": 53.6}}}, {"quantity": "the reaction energy, in eV", "methods_and_checks": ["A model of a step in thermal atomic layer etching. Materials and reagents are varied systematically, so this pair needn't be a known or workable etch. A star marks what is bound to the surface. Each gas is the one written molecule, though some would condense or form dimers, as those of Al and Ga do strongly. Plane-wave PAW DFT on slabs in the DFT code, with no zero-point terms. A learned potential proposed the structures, r²SCAN+rVV10 converged them, and any other method is a single point on those. This sort missed our check against the temperatures at which chlorosilanes begin to exchange Cl for F on fluoride powders, which tests only an order. Over 14 cases, the path's highest point over the free reagent in r²SCAN+rVV10 put 16 of 22 like pairs (73%) in the measured order, where the mark was 75% and chance gives 50%. No other reagent or sort of surface was tested. Si(CH₃)₄, which doesn't react, lay above SiCl₄ on 5 of the 5 fluorides that have both values, where the mark was 5 of 6. No single step's measured barrier was found. RPBE has no dispersion term, so can put a state that dispersion binds, as it does a large adsorbed molecule, far too high. The methods' agreement is therefore also counted without it. A search with twice the effort and another seed led DFT to a highest saddle or a product over 0.1 eV lower in 8 of 28 repeated cases (by up to 1.19 eV), and to another sort of outcome in 3. On bare oxides alone, it found a lower one in 4 of 7. "], "members": [{"member": "AlCl(CH₃)₂", "note": "F* + AlCl(CH₃)₂ → Cl* + AlF(CH₃)₂. Its own record lists a doubt.", "r²SCAN+rVV10": 0.05, "HSE06-D3(BJ)": 0.04, "rev-vdW-DF2": 0.04, "RPBE": 0.16, "ωB97M-V": 0.02}, {"member": "BCl₃", "note": "F* + BCl₃ → Cl* + BFCl₂.", "r²SCAN+rVV10": -0.33, "HSE06-D3(BJ)": -0.36, "rev-vdW-DF2": -0.27, "RPBE": -0.16, "ωB97M-V": -0.37}, {"member": "HCl", "note": "F* + HCl → Cl* + HF.", "r²SCAN+rVV10": 0.27, "HSE06-D3(BJ)": 0.18, "rev-vdW-DF2": 0.28, "RPBE": 0.37, "ωB97M-V": 0.24}, {"member": "SiCl₂(CH₃)₂", "note": "F* + SiCl₂(CH₃)₂ → Cl* + SiFCl(CH₃)₂.", "r²SCAN+rVV10": -0.2, "HSE06-D3(BJ)": -0.19, "rev-vdW-DF2": -0.15, "RPBE": -0.03, "ωB97M-V": -0.21}, {"member": "SiCl₄", "note": "F* + SiCl₄ → Cl* + SiFCl₃.", "r²SCAN+rVV10": -0.27, "HSE06-D3(BJ)": -0.25, "rev-vdW-DF2": -0.2, "RPBE": -0.09, "ωB97M-V": -0.28}, {"member": "SiHCl(CH₃)₂", "note": "F* + SiHCl(CH₃)₂ → Cl* + SiHF(CH₃)₂.", "r²SCAN+rVV10": -0.12, "HSE06-D3(BJ)": -0.12, "rev-vdW-DF2": -0.08, "RPBE": 0.04, "ωB97M-V": -0.14}, {"member": "TiCl₄", "note": "F* + TiCl₄ → Cl* + TiFCl₃. Its own record lists a doubt.", "r²SCAN+rVV10": 0.06, "HSE06-D3(BJ)": 0.04, "rev-vdW-DF2": 0.07, "RPBE": 0.12, "ωB97M-V": 0.0}], "agreement": {"margin": 0.03, "all methods but RPBE": {"on_each_member's_sign": {"agree": 5, "disagree": 0, "too_close_to_tell": 2}, "on_each_pair's_order": {"agree": 20, "disagree": 0, "too_close_to_tell": 1}}, "all methods": {"on_each_member's_sign": {"agree": 3, "disagree": 1, "too_close_to_tell": 3}, "on_each_pair's_order": {"agree": 20, "disagree": 0, "too_close_to_tell": 1}}, "HSE06-D3(BJ) against r²SCAN+rVV10": {"on_each_member's_sign": {"agree": 7, "disagree": 0}, "on_each_pair's_order": {"agree": 20, "disagree": 0, "too_close_to_tell": 1}, "mean_difference": -0.0171, "mean_absolute_difference_as_percent_of_the_mean_size": 13.8, "mean_absolute_difference_in_changes_between_members_as_percent_of_their_mean_size": 15.9}, "rev-vdW-DF2 against r²SCAN+rVV10": {"on_each_member's_sign": {"agree": 7, "disagree": 0}, "on_each_pair's_order": {"agree": 20, "disagree": 0, "too_close_to_tell": 1}, "mean_difference": 0.0329, "mean_absolute_difference_as_percent_of_the_mean_size": 19.2, "mean_absolute_difference_in_changes_between_members_as_percent_of_their_mean_size": 14.0}, "ωB97M-V against r²SCAN+rVV10": {"on_each_member's_sign": {"agree": 5, "disagree": 0, "too_close_to_tell": 2}, "on_each_pair's_order": {"agree": 20, "disagree": 0, "too_close_to_tell": 1}, "mean_difference": -0.0286, "mean_absolute_difference_as_percent_of_the_mean_size": 15.4, "mean_absolute_difference_in_changes_between_members_as_percent_of_their_mean_size": 8.1}, "RPBE against r²SCAN+rVV10": {"on_each_member's_sign": {"agree": 5, "disagree": 1, "too_close_to_tell": 1}, "on_each_pair's_order": {"agree": 20, "disagree": 0, "too_close_to_tell": 1}, "mean_difference": 0.136, "mean_absolute_difference_as_percent_of_the_mean_size": 73.1, "mean_absolute_difference_in_changes_between_members_as_percent_of_their_mean_size": 20.7}}}]}